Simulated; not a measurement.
{"formula": "CaRu(BO3)2", "space_group": "R-3", "property": "effective masses", "method": {"name": "r²SCAN without spin–orbit coupling or phonons, as the bare bands' conductivity masses, averaged over each edge's carriers at 300 K", "program": "The DFT code and BoltzTraP2 26.3.1"}, "notes": ["A carrier's mass is the harmonic mean over directions.", "The distance to the next band is the least at one k-point, among the states within 0.1 eV of the edge.", "The masses are averaged over magnetic domains.", "The moments are held in their order, which a real crystal may have lost at 300 K. Another order, even of nearly the same energy, can halve or double a heavy mass.", "The remaining notes are on the crystal's structure and ground state.", "r²SCAN can choose the wrong magnetic order, or give one to a crystal that really has none."], "caution": "Some of these results are doubtful; see the notes after them.", "structure": {"cell": {"a": 4.806, "c": 15.881}, "sites": [["Ca", "3a", 0, 0, 0], ["Ru", "3b", 0, 0, 0.5], ["B", "6c", 0, 0, 0.2369], ["O", "18f", 0.0333, 0.3013, 0.2403]], "relaxed_in": "r²SCAN", "starting_structure": "a calculated one from the Open Quantum Materials Database"}, "values": {"electron_mass_mₑ": 6.8, "electron_masses_by_direction_mₑ": {"in the ab plane": 5.0, "along c": 27}, "electron_density_of_states_mass_mₑ": 7.2, "effective_density_of_conduction_states_at_300_K_per_cm3": 4.8e+20, "distance_to_the_next_conduction_band_of_its_spin_eV": 0.08, "hole_mass_mₑ": 9.1, "hole_masses_by_direction_mₑ": {"in the ab plane": 9.7, "along c": 8.1}, "hole_density_of_states_mass_mₑ": 11, "effective_density_of_valence_states_at_300_K_per_cm3": 8.5e+20, "distance_to_the_next_valence_band_of_its_spin_eV": 0.58}, "ground_state": {"method": "r²SCAN", "program": "dft", "energy_above_hull_meV_per_atom": 69, "magnetic_order": "antiferromagnetic"}, "notes_on_the_results": {"notes": ["The gap of these bands, 0.53 eV, is well under HSE06's, 2.13, but HSE06 can overstate the gaps of such compounds, so either may be the nearer.", "The real crystal may be a metal, without these band edges.", "The magnetic cell is twice as large as the crystal's primitive cell. That folds the bands, so the next band can be the same one, brought from another wavevector.", "The remaining notes are on the crystal's structure and ground state.", "In its magnetic order, a distortion strains the crystal by up to 1.1% and shifts atoms by up to 0.02 Å, which is averaged out in the structure that is given.", "Without a U, the gap in r²SCAN of a compound with moments on an open d shell can be several times too narrow.", "The ground state leaves out spin–orbit coupling, which is strong on Ru, and can change or remove the moments, and with them the order and any gap."], "on_the_method": {"known_error": "We have no test on magnets or on bands as narrow as its electrons' and holes', whose masses depend strongly on the functional, and whose real carriers often hop as small polarons."}}, "run_times": {"this_property": ["r²SCAN single point with band energies, 5 runs (20 atoms, 256 k-points, spin-polarised): from 24 s (bands at 1 k-point) to 49 s (bands at 320 k-points) on 16 vCPUs (AMD EPYC), summing to 3.2 min.", "BoltzTraP2, band interpolation and Boltzmann transport (20 atoms, 6 bands, 406 irreducible k-points): 5 s on 4 vCPUs (AMD EPYC).", "Together these used 51 vCPU-minutes."]}}